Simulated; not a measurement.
{"formula": "BiIn2S4", "space_group": "P4/nnc", "property": "orbital make-up of the electronic states", "method": {"name": "r²SCAN+rVV10, with Löwdin's projections of the states", "program": "our DFT code", "known_error": "In our tests on 61 crystals, our DFT code and VASP agreed within 0.05 eV on a centre and 1 point on a share nine times in ten, but another choice of orbitals often changes a share by 10 to 60% of itself, and typically moves a centre by 0.1 eV, or by 0.3 for an early metal's d and 0.7 for a metal's p."}, "notes": ["Our DFT code projects the states on free atoms' orbitals, made orthogonal by Löwdin's method, and our own script averages over energy, so counts and shares are approximate.", "A shell's centre is the mean energy of the middle 80% of its filled states, over all its element's atoms, and its marks are the means around their 10% and 90% points. Its count includes its share of the bonds, so a formally empty shell has one too.", "Energies are from the valence-band top, and states are counted down to −17 eV. A shell may have gaps between its marks, so its centre is a mean and needn't be a level. Weight in a distant band can pull a mark far out, and the centre too.", "The shares of the highest filled and the lowest empty state are means over any states that are degenerate with them. Those within 0.3 eV can differ, since a flatter band nearby can outweigh that state.", "The rest of the states lies in shells that aren't named, such as most elements' outer s, or in no orbital, as between the atoms.", "These states are calculated without spin–orbit coupling, which would split Bi 6p and In 5p.", "The remaining notes are on the crystal's structure and ground state.", "Without spin–orbit coupling, the gap in r²SCAN+rVV10 of a compound of Pb, Bi or Po can be far wider than the real one, as it is in PbTe and Bi₂Te₃.", "With spin–orbit coupling a gap in r²SCAN+rVV10 is usually too narrow, so it needn't be nearer the real one than the gap without."], "structure": {"origin_choice": 2, "cell": {"a": 7.565, "c": 13.199}, "sites": [["Bi", "4e", 0.25, 0.25, 0.1284], ["In", "4c", 0.25, 0.75, 0.75], ["In", "4d", 0.25, 0.75, 0], ["S", "16k", 0.0797, 0.5724, 0.6256]], "relaxed_in": "r²SCAN+rVV10", "starting_structure": "a guess, made by putting other elements into another crystal's structure, and relaxing or resizing it with learned potentials"}, "values": {"filled_shells": {"Bi 6s": {"electrons_per_atom": 1.9, "centre_eV": -9.65, "lower_mark_eV": -12.6, "upper_mark_eV": -3.8}, "Bi 6p": {"electrons_per_atom": 2.4, "centre_eV": null, "lower_mark_eV": null, "upper_mark_eV": -0.3}, "In 5s": {"electrons_per_atom": 0.9, "centre_eV": -6.12, "lower_mark_eV": -12.9, "upper_mark_eV": -3.5}, "In 5p": {"electrons_per_atom": 1.5, "centre_eV": null, "lower_mark_eV": null, "upper_mark_eV": -1.7}, "S 3p": {"electrons_per_atom": 4.6, "centre_eV": -2.27, "lower_mark_eV": -4.8, "upper_mark_eV": -0.8}}, "shares_within_0.3_eV_of_the_valence_band_top_percent": {"S 3p": 51, "Bi 6p": 38, "Bi 6s": 8, "In 5s": 1, "In 5p": 1, "the rest": 2}, "shares_within_0.3_eV_of_the_conduction_band_bottom_percent": {"Bi 6p": 57, "S 3p": 13, "In 5s": 12, "In 5p": 8, "Bi 6s": 2, "the rest": 9}, "shares_of_the_highest_filled_state_percent": {"S 3p": 46, "Bi 6p": 43, "Bi 6s": 8, "In 5p": 1, "the rest": 2}, "shares_of_the_lowest_empty_state_percent": {"In 5s": 28, "S 3p": 25, "Bi 6p": 21, "In 5p": 9, "Bi 6s": 1, "the rest": 16}}, "ground_state": {"method": "r²SCAN+rVV10", "program": "our DFT code", "energy_above_hull_meV_per_atom": 41, "magnetic_order": "none"}, "notes_on_the_results": {"notes": ["Part of Bi 6p lies far down, among the s bands, which pull its lower mark down to −8.4 eV, and can pull its centre too, which comes out at −2.54 eV, so neither is given as a value.", "Part of In 5p lies far down, among the s bands, which pull its lower mark down to −12.9 eV, and can pull its centre too, which comes out at −6.02 eV, so neither is given as a value."]}, "run_times": {"this_property": ["Our DFT code, r²SCAN+rVV10 single point with density of states (28 atoms, 48 k-points, 320-point k-mesh for the density of states): 46 s on 16 vCPUs (AMD EPYC)."]}}